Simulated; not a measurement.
{"formula": "CuP10", "space_group": "P-1", "property": "Seebeck coefficient against doping and temperature", "of": {"carriers": "holes"}, "method": {"name": "Boltzmann equation at a constant relaxation time, on r²SCAN's bands with spin–orbit coupling and without rVV10", "program": "The DFT code and BoltzTraP2 26.3.1", "known_error": "In our only tests with gaps over 1 eV in r²SCAN, on three oxides and TiCoSb, whose gaps reach 2.2 eV, it fell short of all 14 measured coefficients, typically by a third. Our checks add no k-points between the lines that a note describes, so a value can occasionally be off by several times what they show, above all where many bands cross near an edge, as in a supercell."}, "notes": ["Each mass is that of one parabolic band with as many holes and the same conductivity or Seebeck coefficient. Those are of the holes alone, and count the undoped crystal's own among them.", "While one sign of carrier conducts, the coefficient depends on how the relaxation time changes with energy, and not on its length. The second set of values has scattering in proportion to the density of states, which in doped crystals missed measurements by more, nearly always falling short, and sometimes had the wrong sign.", "The highest power factor is sought among the dopings of 10¹⁷ to 10²¹ per cm³ that give the coefficient the carriers' own sign, and leave the Fermi level within 0.5 eV of the gap.", "Doping only moves the Fermi level in the static crystal's bands, which is crude at 10²¹ per cm³. Phonon drag and polarons are left out, and whether the crystal can be so doped or so heated isn't calculated.", "The remaining notes are on the crystal's structure and ground state.", "The gap in r²SCAN+rVV10 is typically 20 to 30% too narrow, by our tests."], "caution": "Some of these results are doubtful; see the notes after them.", "structure": {"cell": {"a": 7.114, "b": 11.495, "c": 11.83, "alpha": 68.08, "beta": 83.5, "gamma": 84.02}, "sites": [["Cu", "2i", 0.2294, 0.1176, 0.468], ["Cu", "2i", 0.2262, 0.823, 0.7524], ["P", "2i", 0.0542, 0.3203, 0.9201], ["P", "2i", 0.0547, 0.5482, 0.6916], ["P", "2i", 0.0619, 0.8305, 0.462], ["P", "2i", 0.0672, 0.1018, 0.2005], ["P", "2i", 0.1626, 0.8968, 0.2638], ["P", "2i", 0.1672, 0.6307, 0.5004], ["P", "2i", 0.1725, 0.1276, 0.0086], ["P", "2i", 0.1848, 0.355, 0.7338], ["P", "2i", 0.2258, 0.4393, 0.9776], ["P", "2i", 0.2491, 0.2044, 0.259], ["P", "2i", 0.2504, 0.9054, 0.5453], ["P", "2i", 0.239, 0.6117, 0.795], ["P", "2i", 0.4796, 0.4271, 0.2918], ["P", "2i", 0.4892, 0.6497, 0.0567], ["P", "2i", 0.4766, 0.9063, 0.2677], ["P", "2i", 0.4881, 0.1594, 0.5327], ["P", "2i", 0.4794, 0.6381, 0.5127], ["P", "2i", 0.4849, 0.1471, 0.0131], ["P", "2i", 0.4925, 0.8862, 0.7923], ["P", "2i", 0.5002, 0.6278, 0.2487]], "relaxed_in": "r²SCAN+rVV10", "starting_structure": "a calculated one from the Materials Project"}, "values": {"net_doping_per_cm3": [1e+18, 1e+19, 1e+20, 1e+21], "seebeck_coefficient_microvolt_per_K": {"300 K": [621, 423, 224, 31], "600 K": [666, 468, 268, 63], "900 K": [534, 489, 292, 88]}, "seebeck_coefficient_with_scattering_by_density_of_states_microvolt_per_K": {"300 K": [610, 411, 214, 45], "600 K": [666, 468, 270, 78], "900 K": [492, 493, 297, 94]}, "seebeck_coefficient_by_axis_microvolt_per_K": {"best conducting": {"300 K": [618, 420, 221, 25], "600 K": [660, 462, 262, 56], "900 K": [583, 483, 285, 80]}, "second": {"300 K": [634, 436, 238, 49], "600 K": [683, 485, 286, 77], "900 K": [484, 504, 307, 99]}, "third": {"300 K": [614, 417, 225, 46], "600 K": [686, 488, 291, 105], "900 K": [-86, 527, 349, 176]}}, "conductivity_over_relaxation_time_1e18_per_ohm_m_s": {"300 K": [0.021, 0.21, 2.1, 15], "600 K": [0.018, 0.18, 1.7, 13], "900 K": [0.017, 0.15, 1.4, 11]}, "conductivity_over_relaxation_time_by_axis_1e18_per_ohm_m_s": {"best conducting": {"300 K": [0.05, 0.5, 4.9, 33], "600 K": [0.04, 0.4, 3.9, 27], "900 K": [0.037, 0.33, 3.2, 24]}, "second": {"300 K": [0.013, 0.13, 1.3, 12], "600 K": [0.012, 0.12, 1.2, 10], "900 K": [0.013, 0.11, 1.1, 9.3]}, "third": {"300 K": [0.001, 0.01, 0.096, 0.85], "600 K": [0.00089, 0.0089, 0.088, 0.8], "900 K": [0.0019, 0.0089, 0.088, 0.89]}}, "undoped_seebeck_coefficient_microvolt_per_K": {"600 K": -340, "900 K": -207}, "undoped_seebeck_coefficient_with_scattering_by_density_of_states_microvolt_per_K": {"600 K": -573, "900 K": -285}, "undoped_seebeck_coefficient_by_axis_microvolt_per_K": {"best conducting": {"600 K": -198, "900 K": -132}, "second": {"600 K": -365, "900 K": -160}, "third": {"600 K": -953, "900 K": -673}}, "undoped_conductivity_over_relaxation_time_1e18_per_ohm_m_s": {"600 K": 0.00018, "900 K": 0.011}, "undoped_conductivity_over_relaxation_time_by_axis_1e18_per_ohm_m_s": {"best conducting": {"600 K": 0.00031, "900 K": 0.019}, "second": {"600 K": 0.00016, "900 K": 0.0091}, "third": {"600 K": 6.6e-05, "900 K": 0.0039}}, "undoped_carriers_of_each_sign_per_cm3": {"600 K": 3400000000000000.0, "900 K": 2.6e+17}, "fermi_level_below_the_valence_band_top_eV": {"300 K": [-0.13, -0.07, -0.01, 0.12], "600 K": [-0.31, -0.19, -0.06, 0.12], "900 K": [-0.49, -0.32, -0.13, 0.11]}, "conductivity_mass_in_electron_masses": {"300 K": [1.3, 1.3, 1.4, 1.9], "600 K": [1.6, 1.6, 1.6, 2.2], "900 K": [1.9, 1.9, 1.9, 2.5]}, "seebeck_mass_in_electron_masses": {"300 K": [2.7, 2.7, 2.5, 1.0], "600 K": [1.9, 1.9, 1.8, 1.1], "900 K": [1.5, 1.5, 1.5, 1.0]}, "highest_power_factor_over_relaxation_time_1e10_W_per_m_K2_s": {"300 K": 11, "600 K": 15, "900 K": 16}, "doping_at_that_power_factor_per_cm3": {"300 K": 2e+20, "600 K": 2e+20, "900 K": 3e+20}, "seebeck_coefficient_at_that_power_factor_microvolt_per_K": {"300 K": 178, "600 K": 190, "900 K": 194}, "gap_of_these_bands_eV": 1.16}, "ground_state": {"method": "r²SCAN+rVV10", "program": "dft", "energy_above_hull_meV_per_atom": 0, "magnetic_order": "none"}, "notes_on_the_results": {"notes": ["The undoped crystal's own electrons and holes change the coefficient by 10 μV/K or more up to 10¹⁸ per cm³ at 900 K, and the second set's often at heavier doping and lower temperature too. Those values hang on the gap, and on giving electrons and holes the same relaxation time. r²SCAN usually makes a gap too narrow. HSE06 gives these bands a gap of 1.67 eV.", "The bands have a gap of 1.16 eV, against a gap of 1.16 eV without spin–orbit coupling.", "Within 0.3 eV of their top, the valence bands have maxima at the zone-boundary point k = (0, 0, 0.5) (one valley). Here k is in the reciprocal axes of the conventional cell. Valleys with a barrier of under 15 meV between them count as one. Where two bands cross, the interpolation can make the crossing look like a valley.", "The sums count the calculated bands' states within 1.2 eV of the band edges, with BoltzTraP2's limit on the Fermi function's argument (fd._FD_XMAX) set to 60. For the second set, our script finds the mean squared velocity at each energy in bins of 0.005 meV, on up to eight randomly shifted k-meshes.", "BoltzTraP2 interpolated the bands from 1,204 k-points that symmetry leaves distinct, and misses further points near the edges by about 2 meV. The crystal's lattice planes lie up to 10.9 Å apart, so each k-point near a band edge was put on a line of 12 across the zone, at right angles to those planes. As a check, the sums were repeated with lines of half as many, and with a Fourier series that is smoother from one line to the next, each time with other random shifts. That changes the given tables of Seebeck coefficients and conductivities by 4% or less, with a coefficient's size taken as at least 86 μV/K and at most 500.", "The undoped values hang on the gap, and the coefficient above all on the assumption that electrons and holes have the same relaxation time. At 600 K they hold only for a perfect crystal, since a real one's defects can outnumber so few carriers. At 300 K so few carriers cross the gap that they aren't given.", "The values without an axis are for grains of all orientations side by side. In so low a symmetry the axes are the conductivity's principal ones, which are found anew at each doping and temperature. It can conduct under 5% as well along the third as it does at best, so the coefficient there is of little use, and a few carriers of the other sign can set it."]}, "run_times": {"this_property": ["r²SCAN single point, 2 runs (44 atoms): 15 s (12 k-points) and 27 s (54 k-points) on 16 vCPUs (AMD EPYC).", "r²SCAN single point with band energies, 3 runs (44 atoms, 12 k-points): from 28 s (bands at 45 k-points) to 51 s (bands at 84 k-points) on 16 vCPUs (AMD EPYC), summing to 1.9 min.", "r²SCAN+SOC single point with band energies, 6 runs (44 atoms, 12 k-points): from 69 s (bands at 28 k-points) to 6.7 min (bands at 90 k-points) on 16 vCPUs (Intel Xeon), summing to 24 min.", "r²SCAN+SOC single point with band energies, 6 runs (44 atoms, 12 k-points): from 4.2 min (bands at 120 k-points) to 24 min (bands at 121 k-points) on 16 vCPUs (Intel Xeon), summing to 68 min.", "BoltzTraP2, band interpolation and Boltzmann transport, 3 runs (44 atoms, 27 bands): from 18 s to 26 s (both of those: 1,204 irreducible k-points) on 4 vCPUs, summing to 62 s.", "BoltzTraP2, band interpolation and search for valleys (44 atoms, 27 bands, 486 irreducible k-points): 3 s on 4 vCPUs (Intel Xeon).", "Together these used 25 vCPU-hours."]}}